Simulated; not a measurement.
{"formula": "BaLa2PdO5", "space_group": "P4/mbm", "property": "orbital make-up of the electronic states", "method": {"name": "r²SCAN, with Löwdin's projections of the states", "program": "our DFT code", "known_error": "In our tests on 61 crystals, our DFT code and VASP agreed within 0.05 eV on a centre and 1 point on a share nine times in ten, but another choice of orbitals often changes a share by 10 to 60% of itself, and typically moves a centre by 0.1 eV, or by 0.3 for an early metal's d and 0.7 for a metal's p."}, "notes": ["Our DFT code projects the states on free atoms' orbitals, made orthogonal by Löwdin's method, and our own script averages over energy, so counts and shares are approximate.", "A shell's centre is the mean energy of the middle 80% of its filled states, over all its element's atoms, and its marks are the means around their 10% and 90% points. Its count includes its share of the bonds, so a formally empty shell has one too.", "What a shell has below the lowest energy that is counted, as in the 2s bands of N, O and F, is left out, so its count can be short.", "Energies are from the valence-band top, and states are counted down to −12 eV, or −17 for Ba 5p. A shell may have gaps between its marks, so its centre is a mean and needn't be a level. Weight in a distant band can pull a mark far out, and the centre too.", "The shares of the highest filled and the lowest empty state are means over any states that are degenerate with them. Those within 0.3 eV can differ, since a flatter band nearby can outweigh that state.", "The rest of the states lies in shells that aren't named, such as most elements' outer s, or in no orbital, as between the atoms. Most metals' empty p shells aren't projected on, so their neighbours' counts and shares take in part of that weight.", "The empty d shell of Ba is projected on for the shares, and not for the counts.", "The d shells of Ba and La are wide enough to take in part of the neighbours' states, so their weight in the filled states can be too high.", "The f shell of La is empty in the free atom, so its count is mixed in from other states, and its weight in the filled states depends much on the projection.", "r²SCAN puts the empty f levels of La too low, so their share of the lowest empty states can be too high.", "These states are calculated without spin–orbit coupling, which would split Ba 5p.", "The remaining notes are on the crystal's structure and ground state.", "In our tests on compounds of Rh, Ir, Pd, Pt or Au with oxygen or a halogen, the gap in r²SCAN was typically 30 to 50% narrower than HSE06's, which may itself be too wide."], "structure": {"cell": {"a": 6.887, "c": 5.939}, "sites": [["Ba", "2a", 0, 0, 0], ["La", "4h", 0.1747, 0.6747, 0.5], ["Pd", "2d", 0, 0.5, 0], ["O", "2b", 0, 0, 0.5], ["O", "8k", 0.3582, 0.8582, 0.2448]], "relaxed_in": "r²SCAN", "starting_structure": "a calculated one from the Open Quantum Materials Database"}, "values": {"filled_shells": {"Ba 5p": {"electrons_per_atom": 5.9, "centre_eV": -11.73, "lower_mark_eV": -11.8, "upper_mark_eV": -11.3}, "La 5d": {"electrons_per_atom": 1.2, "centre_eV": -2.73, "lower_mark_eV": -4.6, "upper_mark_eV": -1.0}, "La 4f": {"electrons_per_atom": 0.2, "centre_eV": -1.77, "lower_mark_eV": -3.7, "upper_mark_eV": -0.3}, "Pd 4d": {"electrons_per_atom": 8.5, "centre_eV": -2.19, "lower_mark_eV": -4.7, "upper_mark_eV": -0.2}, "O 2p": {"electrons_per_atom": 4.9, "centre_eV": -2.3, "lower_mark_eV": -4.3, "upper_mark_eV": -0.6}}, "shares_within_0.3_eV_of_the_valence_band_top_percent": {"O 2p": 49, "Pd 4d": 44, "La 5d": 2, "La 4f": 1, "Ba 5d": 1, "the rest": 2}, "shares_within_0.3_eV_of_the_conduction_band_bottom_percent": {"Pd 4d": 45, "O 2p": 34, "La 5d": 8, "La 4f": 4, "Ba 5d": 1, "the rest": 9}, "shares_of_the_highest_filled_state_percent": {"Pd 4d": 52, "O 2p": 40, "Ba 5d": 5, "La 5d": 1, "the rest": 1}, "shares_of_the_lowest_empty_state_percent": {"Pd 4d": 43, "O 2p": 32, "La 5d": 12, "La 4f": 3, "Ba 5d": 1, "the rest": 10}}, "ground_state": {"method": "r²SCAN", "program": "our DFT code", "energy_above_hull_meV_per_atom": 0, "magnetic_order": "none"}, "notes_on_the_results": {"notes": ["The highest energy at which Ba 5p holds most of the states is −11.48 eV, and the next band begins 6.40 eV above that."]}, "run_times": {"this_property": ["Our DFT code, r²SCAN single point with density of states, 2 runs (18 atoms, 80 k-points, 640-point k-mesh for the density of states): 14 to 26 s each on 16 vCPUs (AMD EPYC).", "Of these, the runs added for the analysis of the shells used 6.9 vCPU-minutes.", "Of these, the runs added for the analysis of the band edges used 3.7 vCPU-minutes."]}}